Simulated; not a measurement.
{"formula": "Rb2Pt(H2O2)(CN)4", "space_group": "C2/c", "property": "band gap under pressure", "method": {"name": "r²SCAN, from cells of slightly less and more volume with the shape and atoms relaxed, at 0 K", "program": "dft", "known_error": "In our tests of r²SCAN on nine mostly stiff crystals without moments, the gap's dE/d ln V was on average 1.0 eV from the measured one and its dE/dP 7 meV per GPa, though a soft crystal's error per GPa can be many times that."}, "notes": ["The slopes leave out spin–orbit coupling, which can change them.", "The remaining notes are on the crystal's structure and ground state.", "In our tests on compounds of Rh, Ir, Pd, Pt or Au with oxygen or a halogen, the gap in r²SCAN was typically 30 to 50% narrower than HSE06's, which may itself be too wide.", "With spin–orbit coupling a gap in r²SCAN is usually too narrow, so it needn't be nearer the real one than the gap without."], "structure": {"cell": {"a": 13.629, "b": 11.602, "c": 6.606, "beta": 106.33}, "sites": [["Rb", "8f", 0.1714, 0.3552, 0.2102], ["Pt", "4a", 0, 0, 0], ["C", "8f", 0.0508, 0.1605, 0.5252], ["C", "8f", 0.1415, 0.0605, 0.0835], ["O", "8f", 0.0553, 0.4403, 0.7865], ["N", "8f", 0.0785, 0.2558, 0.5372], ["N", "8f", 0.2243, 0.0975, 0.1326], ["H", "8f", 0.0725, 0.38, 0.6963]], "relaxed_in": "r²SCAN", "starting_structure": "a calculated one from the Open Quantum Materials Database"}, "values": {"gap_slope_with_pressure_meV_per_GPa": -662, "gap_slope_with_log_volume_eV": 8.18, "least_direct_gap_slope_with_log_volume_eV": 8.18, "hydrostatic_bulk_modulus_GPa": 12.4}, "ground_state": {"method": "r²SCAN", "program": "dft", "energy_above_hull_meV_per_atom": 309, "band_gap_eV": 1.88, "band_gap_with_spin_orbit_eV": 1.73, "magnetic_order": "none"}, "notes_on_the_results": {"notes": ["With 2% less and more volume (steps of 0.02 in ln V), and the shape and atoms relaxed, the pressure changes by +0.26 and −0.24 GPa, which is a bulk modulus of 12.4 GPa. Each 1% of volume changes a by 0.19%, b by −0.09% and c by 0.83%, and the angles too.", "The r²SCAN gap changes by −167 meV when squeezed and by +160 meV when stretched, so dE/d ln V is 8.18 eV and dE/dP is −662.0 meV per GPa.", "The gap stays direct, so the least direct gap has nearly the same slope."]}, "run_times": {"this_property": ["r²SCAN relaxation in a fixed cell, 7 runs (30 atoms, 90 k-points): from 20 s (3 steps) to 39 s (7 steps) on 16 vCPUs (AMD EPYC), summing to 3.6 min.", "r²SCAN single point with band energies, 3 runs (30 atoms, 24 k-points, bands at 41 k-points): 8 to 13 s each on 16 vCPUs (AMD EPYC), summing to 30 s.", "Together these used 65 vCPU-minutes."]}}